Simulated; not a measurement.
{"formula": "Ta2NiS5", "space_group": "Cmcm", "property": "relaxed structure and ground state", "method": {"name": "rev-vdW-DF2", "program": "VASP 6.6.1", "in_general": "The crystal is relaxed with density functional theory in VASP, a plane-wave PAW code, using rev-vdW-DF2, a nonlocal van der Waals functional, with spin. DFT starts from a learned potential's guess (PET-MAD or PET-OMat) where that lies near the starting structure, and from the starting structure too where the guess goes far. A few collinear magnetic orders are tried wherever a moment survives, and the relaxation keeps the starting symmetry unless such an order lowers it. All this is at 0 K, for perfectly ordered crystals, without zero-point energy, spin–orbit coupling or a Hubbard U. VASP gives the energies, forces and stresses, and our own optimiser moves the atoms and the cell, with the stress corrected for the finite cutoff."}, "structure": {"cell": {"a": 3.395, "b": 12.177, "c": 15.095}, "sites": [["Ni", "4c", 0, 0.1989, 0.25], ["Ta", "8f", 0, 0.2783, 0.6083], ["S", "4c", 0, 0.8211, 0.25], ["S", "8f", 0, 0.0829, 0.1364], ["S", "8f", 0, 0.3531, 0.0494]], "relaxed_in": "rev-vdW-DF2", "starting_structure": "a calculated one from the Materials Project", "before_relaxation": {"space_group": "Cmcm", "cell": {"a": 3.43, "b": 12.67, "c": 15.162}, "sites": [["Ni", "4c", 0, 0.1992, 0.25], ["Ta", "8f", 0, 0.2782, 0.609], ["S", "4c", 0, 0.8138, 0.25], ["S", "8f", 0, 0.0904, 0.1361], ["S", "8f", 0, 0.3467, 0.0501]]}}, "values": {"volume_Å3_per_atom": 19.5, "density_g_per_cm3": 6.18, "formation_energy_eV_per_atom": -0.986, "band_gap_eV": 0.0, "magnetic_order": "none"}, "notes_on_the_results": {"notes": ["Relaxed Ta₂NiS₅: space group Cmcm, 16 atoms in the primitive cell, 19.50 Å³ per atom, 6.18 g/cm³", "Neighbours: Ni has 4 S (2 at 2.22 and 2 at 2.26 Å) and 4 Ta at 2.74 Å [NiS₄ tetrahedron, angles 98 to 115°]. Ta has 6 S at 2.43 to 2.55 Å and 2 Ni at 2.74 Å [TaS₆ octahedron, angles 84 to 101°]. S1 has 2 Ni at 2.26 Å and 2 Ta at 2.46 Å. S2 has 1 Ni at 2.22 Å and 2 Ta at 2.43 Å. S3 has 3 Ta (2 at 2.50 and 1 at 2.55 Å). The shortest Ni–Ni distance is 3.39 Å and Ta–Ta 3.39 Å.", "The strongest bonds, judged by their lengths, form layers, and the shortest contact between those is S–S at 3.53 Å.", "Formation energy: −0.986 eV per atom, from ferromagnetic fcc Ni (space group Fm-3m), bcc Ta (space group Im-3m) and orthorhombic S₈ (space group Fddd).", "Magnetism: no moments. No lower state came from starting with parallel or opposed spins.", "Band gap (rev-vdW-DF2): none, as the valence and conduction bands overlap, by at least 0.08 eV. The density of states at the Fermi level, averaged over about 0.1 eV, is 0.18 per eV per atom."]}, "run_times": {"this_calculation": ["VASP, rev-vdW-DF2 single point, 10 runs (light settings): from 2.1 min (16 atoms, 24 k-points, spin-polarised) to 13 min (32 atoms, 48 k-points, spin-polarised) on 32 vCPUs, summing to 85 min.", "The learned potential PET-OMat, finite-difference Hessian to precondition DFT's relaxation, 3 runs (16 atoms): 9 to 18 s each on 4 vCPUs, summing to 41 s.", "VASP, rev-vdW-DF2 relaxation, 3 runs (16 atoms): from 43 min (160 k-points, 5 steps) to 58 min (54 k-points, 9 steps) on 32 vCPUs (AMD EPYC), summing to 2.4 h.", "VASP, rev-vdW-DF2 single point with band energies (16 atoms, 160 k-points, bands at 443 k-points): 22 min on 32 vCPUs (Intel Xeon).", "Together these used 135 vCPU-hours."]}}